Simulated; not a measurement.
{"formula": "SrMgSnSe4", "space_group": "Fdd2", "property": "relaxed structure and ground state", "method": {"name": "revPBE+D3", "program": "dft", "in_general": "The crystal is relaxed with density functional theory in a plane-wave PAW code, using revPBE+D3, with spin. That is revPBE, a GGA functional, with the D3(BJ) correction for dispersion forces. DFT starts from a learned potential's guess (PET-MAD or PET-OMat) where that lies near the starting structure, and from the starting structure too where the guess goes far. A few collinear magnetic orders are tried wherever a moment survives, and the relaxation keeps the starting symmetry unless such an order lowers it. All this is at 0 K, for perfectly ordered crystals, without zero-point energy, spin–orbit coupling or a Hubbard U."}, "values": {"volume_Å3_per_atom": 27.68, "density_g_per_cm3": 4.68, "formation_energy_eV_per_atom": -1.098, "band_gap_eV": 1.94, "least_direct_gap_eV": 1.94, "magnetic_order": "none"}, "structure": {"cell": {"a": 21.475, "b": 21.669, "c": 13.324}, "sites": [["Sr", "8a", 0, 0, 0], ["Sr", "8a", 0, 0, 0.4966], ["Sr", "16b", 0.0015, 0.2472, 0.9979], ["Mg", "16b", 0.0745, 0.3743, 0.2827], ["Mg", "16b", 0.1132, 0.3764, 0.7512], ["Sn", "16b", 0.0686, 0.1251, 0.2071], ["Sn", "16b", 0.1152, 0.1248, 0.7479], ["Se", "16b", 0.0322, 0.1232, 0.8815], ["Se", "16b", 0.0351, 0.3757, 0.6104], ["Se", "16b", 0.034, 0.3742, 0.104], ["Se", "16b", 0.0357, 0.1268, 0.3891], ["Se", "16b", 0.1231, 0.2171, 0.6284], ["Se", "16b", 0.1237, 0.0344, 0.6248], ["Se", "16b", 0.1238, 0.0324, 0.1285], ["Se", "16b", 0.124, 0.2167, 0.1256]], "relaxed_in": "revPBE+D3", "starting_structure": "a measured one from the Crystallography Open Database", "before_relaxation": {"space_group": "Fdd2", "cell": {"a": 21.76, "b": 21.858, "c": 13.406}, "sites": [["Sr", "8a", 0, 0, 0], ["Sr", "8a", 0, 0, 0.4958], ["Sr", "16b", 0.002, 0.2473, 0.9963], ["Mg", "16b", 0.0738, 0.3746, 0.2809], ["Mg", "16b", 0.1118, 0.3765, 0.7493], ["Sn", "16b", 0.0693, 0.1251, 0.2063], ["Sn", "16b", 0.1148, 0.1246, 0.7467], ["Se", "16b", 0.0317, 0.1232, 0.875], ["Se", "16b", 0.0323, 0.3758, 0.614], ["Se", "16b", 0.0377, 0.3743, 0.1014], ["Se", "16b", 0.0395, 0.1267, 0.3861], ["Se", "16b", 0.1225, 0.2146, 0.6289], ["Se", "16b", 0.1234, 0.037, 0.6249], ["Se", "16b", 0.1241, 0.0352, 0.1288], ["Se", "16b", 0.1236, 0.2144, 0.1262]]}}, "measured": ["Measured at an unlisted temperature: a = 21.760 Å, b = 21.858 Å and c = 13.406 Å (Assoud et al., Chemistry of Materials, 2004; COD 4000405). The relaxed volume is 2.8% smaller. In the measured cell, the relaxed fractional coordinates put every atom within 0.09 Å of its measured place."], "notes_on_the_results": {"notes": ["Relaxed SrMgSnSe₄: space group Fdd2, 56 atoms in the primitive cell, 27.68 Å³ per atom, 4.68 g/cm³", "Neighbours: Sr1, Sr2 and Sr3 have 8 Se at 3.16 to 3.28 Å. Mg1 and Mg2 have 4 Se at 2.52 to 2.64 Å [MgSe₄, with angles of 97 to 127°]. Sn1 and Sn2 have 4 Se at 2.52 to 2.59 Å [SnSe₄, with angles of 101 to 122°]. Se1, Se2, Se3, Se4, Se5, Se6, Se7 and Se8 have 1 Sn at 2.52 to 2.59 Å, 1 Mg at 2.52 to 2.64 Å and 2 Sr at 3.16 to 3.28 Å. The shortest Mg–Sn distance is 3.27 Å and Sr–Sn 3.97 Å.", "Formation energy: −1.098 eV per atom, from fcc Sr (space group Fm-3m), hcp Mg (space group P6_3/mmc), white Sn (space group I4_1/amd; revPBE+D3 puts this form 96 meV per atom lower than grey Sn) and trigonal Se (space group P3_121).", "Magnetism: no moments survive from a start with parallel spins.", "Band gap (revPBE+D3): 1.94 eV, direct, at Γ."]}, "run_times": {"this_calculation": ["The learned potential PET-MAD, first guess at the structure, which DFT may not use (56 atoms): 12 s on 4 vCPUs (Intel Xeon).", "revPBE+D3 single point, 2 runs (56 atoms): 43 s (9 k-points, spin-polarised) and 63 s (3×3×3 k-mesh) on 16 vCPUs.", "revPBE+D3 relaxation (56 atoms, 9 k-points, 6 steps): 46 s on 16 vCPUs (AMD EPYC).", "revPBE+D3 single point with band energies, 2 runs (56 atoms, 2×2×2 k-mesh): 44 s (bands at 12 k-points) and 49 s (bands at 9 k-points) on 16 vCPUs.", "s-dftd3, D3 dispersion energies at several volumes (56 atoms): 1 s on 4 vCPUs (Intel Xeon).", "Together these used 66 vCPU-minutes."]}}